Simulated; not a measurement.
{"formula": "Tl2LaPuSe4", "space_group": "P2/m", "property": "relaxed structure and formation energy", "method": {"name": "r²SCAN+rVV10", "program": "dft", "known_error": "On compounds of Pa to Cm in our tests, with or without rVV10, it missed over 50 measured formation enthalpies by 0.07 to 0.08 eV per atom and 147 volumes by 2.2% on average."}, "notes": ["A learned potential took the relaxation's first steps, and DFT finished it. No distortion of lower symmetry was looked for, except any that an order of spins or orbitals brings, so the crystal may be unstable against one.", "The values with spin–orbit coupling rest on a further run, with no atom moved and the spins started along c. All the others leave it out. With Pa to Cm we haven't tested the coupling's effect on the formation energy against measurement, and it can differ much between functionals and between programs.", "The hull is built from a list of measured and predicted phases of these elements, in the same method. Most of those were relaxed by a learned potential and then loosely by DFT, which in a few left the potential's cell as it was.", "In our tests the cohesive energies of Th to Cm missed by up to 1 eV per atom.", "Without spin–orbit coupling, which lowers free atoms of Tl, Pb, Bi and Po, the cohesive energy is too high.", "The density takes Pu's mass number as 244.", "A label such as Tl1 counts that element's sites, in the structure's order.", "Our list of phases has no other structure of this formula, so none was compared.", "A partly filled 5f shell has several states in r²SCAN, and a calculation can end in one that is up to 0.1 eV per atom above the lowest, with another gap and another ranking of the magnetic orders.", "The moments on plutonium are the spins alone, without the orbital moment, which opposes the spin and is usually as large or larger. The real moments on plutonium, and their order, may be quite different, or they may vanish. With five 5f electrons plutonium's real moment is about 1 μB at most, and with six it is zero, so a larger spin here doesn't mean a larger real moment.", "Plutonium has no stable isotope, so this crystal is radioactive.", "r²SCAN+rVV10 can choose the wrong magnetic order, or give one to a crystal that really has none."], "values": {"formation_energy_eV_per_atom": -1.518, "energy_above_hull_meV_per_atom": 1, "cohesive_energy_eV_per_atom": 4.45, "band_gap_eV": 0.89, "gap_is_direct": false, "least_direct_gap_eV": 0.91, "density_g_per_cm3": 7.47, "volume_Å3_per_atom": 30.79, "magnetic_order": "antiferromagnetic", "kind_of_order_is_decided_in_this_method": true, "net_moment_μB_per_formula_unit": 0.0, "formation_energy_with_spin_orbit_eV_per_atom": -1.471, "band_gap_with_spin_orbit_eV": 0.79, "dimensions_of_bonding": 3, "is_polar": false, "nearest_neighbours_Å": {"Pu–Se": 2.94, "La–Se": 3.0, "Tl–Se": 3.3}, "neighbours": {"Tl1": "6 Se at 3.35 Å [TlSe₆ octahedron, angles 80 to 100°]", "Tl2": "6 Se at 3.30 Å [TlSe₆ octahedron, angles 80 to 100°]", "La": "6 Se (4 at 3.00 and 2 at 3.01 Å) [LaSe₆ octahedron, angles 85 to 95°]", "Pu": "6 Se at 2.94 Å [PuSe₆ octahedron, angles 86 to 94°]", "Se1": "1 Pu at 2.94 Å, 2 La at 3.00 Å and 3 Tl (2 at 3.30 and 1 at 3.35 Å)", "Se2": "2 Pu at 2.94 Å, 1 La at 3.01 Å and 3 Tl (1 at 3.30 and 2 at 3.35 Å)"}, "lowest_mixture_of_other_formulas": [{"formula": "TlLaSe2", "space_group": "R-3m", "share_of_atoms": 0.5, "formation_energy_eV_per_atom": -1.645, "structure_is_by_analogy": true}, {"formula": "TlPuSe2", "space_group": "R-3m", "share_of_atoms": 0.5, "formation_energy_eV_per_atom": -1.394, "structure_is_from": "Alexandria"}], "energy_above_that_mixture_meV_per_atom": 1}, "structure": {"cell": {"a": 7.507, "b": 4.315, "c": 8.002, "beta": 108.16}, "sites": [["Tl", "1a", 0, 0, 0], ["Tl", "1e", 0.5, 0.5, 0], ["La", "1f", 0, 0.5, 0.5], ["Pu", "1g", 0.5, 0, 0.5], ["Se", "2m", 0.2439, 0, 0.7135], ["Se", "2n", 0.2696, 0.5, 0.2901]], "relaxed_in": "r²SCAN+rVV10", "before_relaxation": {"source": "a calculated one from the Alexandria database", "space_group": "P2/m", "cell": {"a": 7.536, "b": 4.34, "c": 8.086, "beta": 108.09}, "sites": [["Tl", "1a", 0, 0, 0], ["Tl", "1e", 0.5, 0.5, 0], ["La", "1f", 0, 0.5, 0.5], ["Pu", "1g", 0.5, 0, 0.5], ["Se", "2m", 0.2439, 0, 0.7108], ["Se", "2n", 0.2741, 0.5, 0.295]]}}, "notes_on_the_results": {"notes": ["Through its 6 Se, Tl1 shares edges with 6 Tl, 4 La and 2 Pu, and corners with 6 Pu. Through its 6 Se, Tl2 shares edges with 6 Tl, 2 La and 4 Pu, and corners with 6 La. Through its 6 Se, La shares edges with 6 Tl, 2 La and 4 Pu, and corners with 6 Tl. Through its 6 Se, Pu shares edges with 6 Tl, 4 La and 2 Pu, and corners with 6 Tl.", "The formation energy is relative to hcp Tl, double hcp La, distorted δ-Pu (not its usual form, antiferromagnetic in r²SCAN+rVV10, unlike the real metal) and trigonal Se.", "Its gap is called direct or indirect in the zone of the magnetic cell, which is twice as large as the crystal's primitive cell and folds its bands. r²SCAN puts the filled 5f levels of plutonium too high and the empty ones too low, so the real gap may be much wider than r²SCAN's.", "Spin–orbit coupling changes the gap by at most a third, and on average narrows the direct gaps by under a third of the least one, so the bands are taken not to be inverted by it."]}, "run_times": {"relaxation_and_ground_state": ["The learned potential PET-OMat, first guess at the structure, which DFT may not use (8 atoms): 8 s on 4 vCPUs (AMD EPYC).", "r²SCAN+rVV10 single point, 7 runs (8 atoms, spin-polarised): from 89 s (48 k-points, light settings) to 2.3 min (72 k-points, light settings) on 4 vCPUs (Intel Xeon), summing to 13 min.", "r²SCAN+rVV10 single point, 10 runs (spin-polarised): from 19 s (16 atoms, 24 k-points, light settings) to 2.0 min (32 atoms, 18 k-points, light settings) on 16 vCPUs, summing to 8.2 min.", "r²SCAN+rVV10 relaxation, 4 runs (spin-polarised): from 2.0 min (8 atoms, 168 k-points, 3 steps) to 9.2 min (16 atoms, 80 k-points, 2 steps) on 16 vCPUs (Intel Xeon), summing to 17 min.", "r²SCAN+rVV10 single point with band energies, 3 runs (16 atoms, spin-polarised): from 66 s (24 k-points, bands at 10 k-points) to 6.1 min (80 k-points, bands at 109 k-points) on 16 vCPUs (Intel Xeon), summing to 12 min.", "r²SCAN+rVV10+SOC single point with band energies, 2 runs (16 atoms, 24 k-points): 13 min (bands at 10 k-points) and 79 min (with a search for the band edges over many further k-points) on 16 vCPUs (Intel Xeon).", "Together these used 35 vCPU-hours."]}}